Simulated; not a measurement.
{"formula": "BaH2Te2O8", "space_group": "P2_1/c", "property": "relaxed structure and formation energy", "method": {"name": "r²SCAN", "program": "our DFT code", "known_error": "On oxides and halides in our tests, it missed measured formation enthalpies by 0.07 eV per atom and volumes by 1% on average. Its competing phases and elements may have used any of our builds. Put on one zero, their energies agreed within 0.13 meV per atom in nine of ten, but about one magnetic run in fifty ended in another state."}, "notes": ["The values with spin–orbit coupling rest on a further run, with no atom moved. All the others leave it out. In our tests on six compounds, our DFT code and VASP differed by 0.01 eV per atom on average in the coupling's effect on the formation energy.", "The hull is built from a list of measured and predicted phases of these elements, in the same method. Most of those were relaxed by a learned potential and then loosely by DFT, which in a few left the potential's cell as it was.", "A label such as H1 counts that element's sites, in the structure's order.", "The formation energy is relative to bcc Ba, H₂ molecules, trigonal Te and O₂ molecules.", "Our list of phases has no other structure of this formula, so none was compared.", "The gap in r²SCAN is typically 20 to 30% too narrow, by our tests."], "structure": {"cell": {"a": 5.064, "b": 15.349, "c": 8.753, "beta": 90.34}, "sites": [["Ba", "4e", 0.2393, 0.1269, 0.3039], ["H", "4e", 0.0994, 0.7097, 0.4755], ["H", "4e", 0.2923, 0.5544, 0.4219], ["Te", "4e", 0.2098, 0.6529, 0.8471], ["Te", "4e", 0.2972, 0.0913, 0.8207], ["O", "4e", 0.0283, 0.6576, 0.6441], ["O", "4e", 0.0699, 0.7311, 0.3705], ["O", "4e", 0.1167, 0.0865, 0.6184], ["O", "4e", 0.1676, 0.5257, 0.349], ["O", "4e", 0.296, 0.644, 0.0488], ["O", "4e", 0.3858, 0.5446, 0.7785], ["O", "4e", 0.4199, 0.1039, 0.0159], ["O", "4e", 0.4715, 0.1999, 0.7457]], "relaxed_in": "r²SCAN", "before_relaxation": {"source": "a measured one from the Crystallography Open Database", "space_group": "P2_1/c", "cell": {"a": 5.044, "b": 15.199, "c": 8.729, "beta": 90.42}, "sites": [["Ba", "4e", 0.2343, 0.1275, 0.3042], ["H", "4e", 0.093, 0.718, 0.471], ["H", "4e", 0.297, 0.546, 0.414], ["Te", "4e", 0.2131, 0.6524, 0.8482], ["Te", "4e", 0.2947, 0.091, 0.8201], ["O", "4e", 0.0304, 0.6578, 0.6454], ["O", "4e", 0.0733, 0.7314, 0.372], ["O", "4e", 0.114, 0.0857, 0.6175], ["O", "4e", 0.1644, 0.5259, 0.3502], ["O", "4e", 0.3001, 0.6432, 0.0499], ["O", "4e", 0.3904, 0.5441, 0.7786], ["O", "4e", 0.4187, 0.1054, 0.0152], ["O", "4e", 0.4691, 0.1997, 0.7435]]}}, "values": {"formation_energy_eV_per_atom": -1.459, "energy_above_hull_meV_per_atom": 0, "cohesive_energy_eV_per_atom": 4.07, "band_gap_eV": 3.16, "gap_is_direct": false, "least_direct_gap_eV": 3.22, "density_g_per_cm3": 5.1, "volume_Å3_per_atom": 13.08, "magnetic_order": "none", "formation_energy_with_spin_orbit_eV_per_atom": -1.448, "band_gap_with_spin_orbit_eV": 3.17, "least_direct_gap_with_spin_orbit_eV": 3.23, "dimensions_of_bonding": 3, "is_polar": false, "nearest_neighbours_Å": {"H–O": 0.99, "Te–O": 1.82, "Ba–O": 2.69}, "neighbours": {"Ba": "8 O at 2.69 to 3.02 Å [2 more O at 3.60 to 3.64 Å]", "H1 and H2": "1 O at 0.99 to 1.00 Å, facing 1 O at 1.72 to 1.73 Å (O–H···O 157 to 158°)", "Te1 and Te2": "6 O at 1.82 to 2.00 Å [TeO₆ octahedron, angles 77 to 104°]", "O1": "1 H at 1.72 Å (bonded to another atom) and 2 Te at 1.96 and 2.00 Å (Te–O–Te 103°)", "O2 and O4": "1 H at 0.99 to 1.00 Å, 1 Te at 1.93 Å and 1 Ba at 2.70 to 2.90 Å", "O3, O6 and O8": "2 Te at 1.95 to 2.00 Å (101 to 103° apart) and 1 Ba at 2.74 to 2.95 Å", "O5": "1 Te at 1.82 Å and 2 Ba at 2.69 and 3.02 Å", "O7": "1 H at 1.73 Å (bonded to another atom), 1 Te at 1.83 Å and 1 Ba at 2.71 Å"}, "lowest_mixture_of_other_formulas": [{"formula": "BaTe2O7", "space_group": "P2/c", "share_of_atoms": 0.513, "formation_energy_eV_per_atom": -1.552, "structure_is_from": "our own calculations"}, {"formula": "H6TeO6", "space_group": "P2_1/c", "share_of_atoms": 0.333, "formation_energy_eV_per_atom": -1.032, "structure_is_from": "the Materials Project"}, {"formula": "BaTeO4", "space_group": "Pbcn", "share_of_atoms": 0.154, "formation_energy_eV_per_atom": -1.948, "structure_is_from": "the Materials Project"}], "energy_above_that_mixture_meV_per_atom": -20}, "measured": ["Measured at 295 K: a = 5.044 Å, b = 15.199 Å, c = 8.729 Å and β = 90.42° (Weil et al., Journal of Solid State Chemistry, 2016; COD 1543546). The relaxed volume is 1.7% larger. In the measured cell, the relaxed fractional coordinates put every atom but H within 0.03 Å of its measured place, and every H within 0.15 Å. A measured place of H is often rough, above all where it was found with X-rays, which hardly see H and put it too near the atom that it is bonded to.", "Measured: volume 12.87 Å³/atom (295 K, diffraction)."], "notes_on_the_results": {"notes": ["DFT reaches this structure both by itself and after a learned potential has taken the relaxation's first steps. No distortion of lower symmetry was looked for, except any that an order of spins or orbitals brings, so the crystal may be unstable against one.", "Through its 8 O, Ba shares an edge with 1 Te, and corners with 2 Ba and 9 Te. Through its 6 O, Te1 shares edges with 1 Ba and 2 Te, and corners with 4 Ba. Through its 6 O, Te2 shares edges with 2 Te, and corners with 5 Ba.", "The relaxed crystal is itself among the listed phases, and the Materials Project or the COD lists a sample in its space group.", "No moments survive from a start with parallel spins.", "The band gap is indirect, from the zone-boundary point k = (0.5, 0, 0) to Γ. The least direct gap lies at Γ. Here k is in the reciprocal axes of the conventional cell."]}, "run_times": {"relaxation_and_ground_state": ["The learned potential PET-MAD, first guess at the structure, which DFT may not use (52 atoms): 12 s on 4 vCPUs (Intel Xeon).", "Our DFT code, r²SCAN single point, 3 runs (52 atoms): from 19 s to 23 s (both of those: 16 k-points, spin-polarised) on 16 vCPUs (AMD EPYC), summing to 61 s.", "Our DFT code, r²SCAN single point (52 atoms, 12 k-points): 22 s on 4 vCPUs (AMD EPYC).", "Our DFT code, r²SCAN relaxation, 2 runs (52 atoms): 24 s (16 k-points, 7 steps) and 31 s (12 k-points, 9 steps) on 16 vCPUs (AMD EPYC).", "Our DFT code, r²SCAN single point with band energies, 2 runs (52 atoms, 16 k-points): 14 s (bands at 10 k-points) and 30 s (bands at 46 k-points) on 16 vCPUs (AMD EPYC).", "Our DFT code, r²SCAN+SOC single point with band energies (52 atoms, 12 k-points, bands at 13 k-points): 43 s on 16 vCPUs (AMD EPYC).", "Together these used 56 vCPU-minutes."]}}